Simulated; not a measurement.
{"formula": "Pd2TaGa", "space_group": "P4/mmm", "property": "optical response and colour of a metal", "method": {"name": "r²SCAN", "program": "dft", "known_error": "In our tests on 21 metals, its reflectance near 633 nm missed the measured one by 4 percentage points in the median, but by 19 to 28 in copper, TiN and AuAl₂, and in an earlier test by 38 in VN."}, "notes": ["The spectrum is that of independent particles, without local fields or spin–orbit coupling. The free electrons' damping isn't calculated, but taken as 0.1 eV. The transitions between bands are smeared by 0.1 eV, and their lifetimes, which would smooth peaks and dips, are left out.", "A reflectance is a flat surface's at normal incidence, and the colour is that of its mirror reflection in daylight. They and ε are means over polarisations. The film is free-standing and has that mean ε, and the sunlight is AM1.5G. The sphere is far smaller than the wavelength, and a value for a range is a mean over photon energy. The dip is the lowest clear local minimum from 390 to 750 nm, and its place is only rough.", "The lowest plasmon is taken as the first energy at which ε₁ rises through zero with an ε₂ under 2, or under 5 if that zero is sharp. The strongest peak of energy loss can lie far higher. Over 8 eV ε₁ often grazes zero, so the plasmon can be many eV wide, and another zero could have counted. Its energy hasn't been tested against measurement."], "structure": {"cell": {"a": 2.883, "c": 7.318}, "sites": [["Pd", "2g", 0, 0, 0.2719], ["Ta", "1c", 0.5, 0.5, 0], ["Ga", "1d", 0.5, 0.5, 0.5]], "relaxed_in": "r²SCAN", "starting_structure": "a calculated one from the Alexandria database"}, "values": {"unscreened_plasma_energy_of_free_electrons_eV": 6.12, "least_unscreened_plasma_energy_over_polarisations_eV": 5.64, "polarisation_of_plasmon_and_onset": "across c", "lowest_plasmon_eV": 12.55, "interband_onset_eV": null, "reflectance_percent": {"450 nm": 41, "550 nm": 50, "633 nm": 57, "650 nm": 58}, "permittivity_at_633_nm": {"ε1": -5.5, "ε2": 14}, "dip_in_reflectance": {"wavelength_nm": 420, "reflectance_percent": 39}, "interband_ε2": {"0.5 eV": 58, "0.75 eV": 36, "1 eV": 24, "1.25 eV": 21, "1.5 eV": 16, "2 eV": 13, "3 eV": 11, "5 eV": 11}, "plasmonic_quality_−ε1/ε2_at_633_nm": 0.39, "colour_CIELAB": {"L*": 76, "a*": 3, "b*": 10, "C*": 11}, "sunlight_absorbed_by_an_opaque_piece_percent": 37, "daylight_through_a_10_nm_film_percent": 35, "width_of_hyperbolic_range_eV": 0.0, "absorption_of_a_small_sphere_in_water_um2_per_um3": {"400 to 700 nm": 20, "700 to 1350 nm": 5.5}, "mean_interband_ε2_from_800_to_2500_nm": 28}, "ground_state": {"method": "r²SCAN", "program": "dft", "energy_above_hull_meV_per_atom": 92, "magnetic_order": "none"}, "notes_on_the_results": {"notes": ["The free electrons' plasma energy is 6.12 eV (6.3 across c and 5.6 along c). The plasmon is given for light polarised across c, where the crystal conducts best. That polarisation's ε₁ first rises through zero at 2.46 eV, but with an ε₂ of 10 that is too damped to count as a plasmon. The lowest zero that is sharp, or has little loss, is the plasmon at 12.55 eV.", "Up to 8 eV, the mean ε₂ of the transitions between bands has local peaks of 13 at 3.6 eV and 9.1 at 6.7 eV. For light polarised across c, the ε₂ of the transitions between bands is already over 1 at 0.3 eV, the lowest energy that is looked at, so no onset is given. A clear window, in which it stays under 1 just above the plasmon, is looked for only where the plasmon lies under 5 eV.", "The absorption of a small sphere of it in water has no strong, clear peak between 0.5 and 5 eV, but rises to 47 μm² per μm³ by 5 eV. The sphere's plasmon needs ε₁ near −3.5 and a small ε₂.", "From 5.75 eV to 6.73 eV, ε₁ is negative for one polarisation and positive for another, and that is the widest of several such stretches. But to count as hyperbolic it has to be larger in size than ε₂ in both, and no such range is 0.05 eV wide. Within that stretch it comes nearest at 6.14 eV, where ε is −2.2 + 8.1i across c and 1.6 + 5.9i along c."]}, "run_times": {"this_property": ["r²SCAN single point with independent-particle optics (4 atoms, 968 k-points, 484-point k-mesh for the optics, 67 bands, k·p interpolation between the k-points): 38 s on 4 vCPUs (AMD EPYC)."]}}